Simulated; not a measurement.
{"formula": "AlTeS3", "space_group": "P2_1/c", "property": "electric field gradients and quadrupole couplings", "method": {"name": "r²SCAN+rVV10", "program": "dft", "known_error": "In our tests on 74 crystals, 83 quadrupole couplings of various elements lay typically 10% from the measured ones, and within 25% four times in five, though small ones can be far off."}, "notes": ["The gradients are for atoms at rest. Vzz is the tensor's principal value of largest size. A coupling is the size of eQVzz/h, for the isotope's tabulated quadrupole moment Q (Stone, IAEA, INDC(NDS)-0833, 2021). A site's number counts its element's sites in the structure's order.", "Spin–orbit coupling is left out, which can move the gradients at and beside Te. In our tests it moved some heavy elements' by next to nothing, and Bi's in Bi₂Se₃ by over half."], "caution": "The crystal's structure or ground state is in some doubt; see the notes after the results.", "values": {"sites": {"Al": {"Vzz_1e21_V_per_m2": 1.14, "asymmetry": 0.53, "Vzz_axis": "at 87° to its shortest bond (to S)", "isotope": "27Al", "quadrupole_coupling_size_MHz": 4.03, "highest_NQR_line_MHz": 1.15}, "Te": {"Vzz_1e21_V_per_m2": -32.3, "asymmetry": 0.74}, "S1": {"Vzz_1e21_V_per_m2": -3.47, "asymmetry": 0.63, "isotope": "33S", "quadrupole_coupling_size_MHz": 5.83, "highest_NQR_line_MHz": 3.1}, "S2": {"Vzz_1e21_V_per_m2": 18.3, "asymmetry": 0.48, "isotope": "33S", "quadrupole_coupling_size_MHz": 30.8, "highest_NQR_line_MHz": 16.0}, "S3": {"Vzz_1e21_V_per_m2": 18.7, "asymmetry": 0.52, "isotope": "33S", "quadrupole_coupling_size_MHz": 31.3, "highest_NQR_line_MHz": 16.3}}}, "structure": {"cell": {"a": 6.879, "b": 11.787, "c": 6.838, "beta": 115.53}, "sites": [["Al", "4e", 0.0996, 0.2252, 0.4592], ["Te", "4e", 0.2455, 0.5145, 0.6794], ["S", "4e", 0.1209, 0.7399, 0.8814], ["S", "4e", 0.2486, 0.0487, 0.5126], ["S", "4e", 0.381, 0.1494, 0.0758]], "relaxed_in": "r²SCAN+rVV10", "starting_structure": "a calculated one from the Alexandria database"}, "ground_state": {"method": "r²SCAN+rVV10", "program": "dft", "energy_above_hull_meV_per_atom": 67, "magnetic_order": "none"}, "notes_on_the_results": {"notes": ["By Löwdin's projections, Al's p orbital along the axis of Vzz holds 0.55 electrons, and the two across it 0.55 each on average. These counts move charge from anions to cations, so they compare only between sites with like neighbours, and to about 0.03 electron. In our tests an imbalance of under 0.2 electron followed the gradient poorly.", "The remaining notes are on the crystal's structure and ground state.", "In r²SCAN+rVV10, a gap as narrow as this crystal's is often half the real one, or less."]}, "run_times": {"this_property": ["r²SCAN+rVV10 single point with electric field gradients (20 atoms, 90 k-points): 14 s on 16 vCPUs (AMD EPYC).", "r²SCAN+rVV10 single point (20 atoms, 90 k-points): 18 s on 16 vCPUs (AMD EPYC).", "Together these used 8.5 vCPU-minutes."]}}